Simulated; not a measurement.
{"formula": "NiSeS", "space_group": "P2_13", "property": "magnetic ground state among collinear orders", "method": {"name": "r²SCAN", "program": "dft", "known_error": "On insulators without a U in our tests, it told rightly whether a magnet has a net moment or is an antiferromagnet in 124 of 135, missed measured ordered moments by 0.4 μB on average, and gave an order to 9 of 22 that really have none. Its competing phases and elements may have used any of our builds. Put on one zero, their energies agreed within 0.13 meV per atom in nine of ten, but about one magnetic run in fifty ended in another state."}, "notes": ["The moments are spins alone, and a site's is that within a sphere whose radius is about 0.4 of its atom's shortest bond.", "r²SCAN's large moments can open a gap in a chalcogenide or pnictide of Fe, Co or Ni that is really a metal, as FeSe is, though a real gap may also be over twice as wide."], "caution": "Some of these results are doubtful; see the notes after them.", "values": {"magnetic_order": "antiferromagnetic", "kind_of_order_is_decided_in_this_method": true, "net_moment_μB_per_formula_unit": 0.0, "site_moments_μB": {"Ni": [1.26, -1.26], "Se": [0.05, -0.05], "S": [0.05, -0.05]}, "list_of_orders": [{"order": "the ground state's order (spins opposed in 2/3 of the Ni–Ni pairs at 4.08 Å and 1/3 at 5.88 Å)", "energy_meV_per_magnetic_atom": -106}, {"order": "spins opposed in 2/3 of the Ni–Ni pairs at 4.08 Å and none at 5.88 Å", "energy_meV_per_magnetic_atom": -101}, {"order": "spins opposed in half of the Ni–Ni pairs at 4.08 Å and all at 5.88 Å", "energy_meV_per_magnetic_atom": -97}, {"order": "spins opposed in 1/3 of the Ni–Ni pairs at 4.08 Å and 2/3 at 5.88 Å", "energy_meV_per_magnetic_atom": -97}, {"order": "parallel spins", "energy_meV_per_magnetic_atom": 0}]}, "structure": {"cell": {"a": 5.865}, "sites": [["Ni", "4a", 0.0099, 0.0099, 0.0099], ["Se", "4a", 0.388, 0.388, 0.388], ["S", "4a", 0.6079, 0.6079, 0.6079]], "relaxed_in": "r²SCAN", "starting_structure": "a calculated one from the Open Quantum Materials Database"}, "ground_state": {"method": "r²SCAN", "program": "dft", "energy_above_hull_meV_per_atom": 18}, "notes_on_the_results": {"notes": ["By their coarse meshes of k-points, the list's energies can be several meV off.", "Spins are opposed in 2/3 of the Ni–Ni pairs at 4.07 Å and in 2/3 at 4.23 Å.", "This is the lowest state found from nine collinear starts. The list's distances and energies, per Ni, are from rougher runs with fewer k-points, on the structure relaxed from parallel spins. With the two compared states relaxed and with the full k-points, this state lies 109 meV per Ni below parallel spins. The list leaves out further states, from −91 up. In the list, the states at −101 and 0 are metals.", "In its magnetic order, a distortion strains the crystal by up to 0.3% and shifts atoms by up to 0.02 Å, which is averaged out in the structure that is given. Before that averaging, half of Ni has 3 S (1 at 2.39, 1 at 2.40 and 1 at 2.42 Å) and half has 3 S (1 at 2.42 and 2 at 2.43 Å)."]}}